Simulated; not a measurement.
{"formula": "HgInNpI6", "space_group": "P312", "property": "Mössbauer parameters", "of": {"nucleus": "237Np"}, "method": {"name": "r²SCAN", "program": "dft", "known_error": "In our tests its isomer shifts missed 6 measured ones by 6 mm/s on average, of a range of 92."}, "notes": ["The parameters are for atoms at rest. They are calculated with harder PAW data than usual. Velocities are for the γ ray of 59.54 keV. They are calculated without the U, on the structure and in the magnetic order that r²SCAN+U gave. The coupling is eQVzz, for the ground level's tabulated quadrupole moment Q of +3886 mb (Stone, IAEA, INDC(NDS)-0833, 2021).", "The isomer shift is against NpAl₂, from the density at the nucleus by a straight line that is fitted to the measured shifts of 6 sites. So few sites, of which only one is in a metal, make the known error itself unsure. The one of Np(VI) was missed by 16 mm/s when it was left out of the fit. We haven't compared this nucleus's calculated couplings with measured ones.", "Spin–orbit coupling is left out, which can move the gradients at and beside Hg, In, Np and I. In our tests it moved some heavy elements' by next to nothing, and Bi's in Bi₂Se₃ by over half.", "The gradients are those of the magnetic state, whose order, uneven filling of the orbitals or slight distortion can give a site a gradient or an asymmetry that the structure's symmetry forbids.", "The remaining notes are on the crystal's structure and ground state.", "The ground state's moments on neptunium are the spins alone, without the orbital moments that spin–orbit coupling brings. The real moments on neptunium, and their order, may be quite different, or they may vanish.", "With spin–orbit coupling a gap in r²SCAN+U is usually too narrow, so it needn't be nearer the real one than the gap without.", "r²SCAN+U can choose the wrong magnetic order, or give one to a crystal that really has none."], "caution": "The crystal's structure or ground state is in some doubt; see the notes after the results.", "structure": {"cell": {"a": 7.679, "c": 9.245}, "sites": [["Hg", "1a", 0, 0, 0], ["In", "1d", "1/3", "2/3", 0.5], ["Np", "1f", "2/3", "1/3", 0.5], ["I", "6l", 0.0191, 0.3604, 0.3112]], "relaxed_in": "r²SCAN+U (U = 1 eV on Np)", "starting_structure": "a calculated one from the Alexandria database"}, "values": {"sites": {"Np": {"isomer_shift_mm_per_s": 27, "quadrupole_coupling_mm_per_s": null}}}, "ground_state": {"method": "r²SCAN+U", "program": "dft", "energy_above_hull_meV_per_atom": 62, "magnetic_order": "ferromagnetic", "kind_of_order_is_decided_in_this_method": false}, "notes_on_the_results": {"notes": ["At Np the calculation gives a quadrupole coupling eQVzz of −13.98 mm/s, from Vzz = −7.15 at 44° to its shortest bond (to I) and η = 0.78, with Vzz in 10²¹ V/m².", "No quadrupole coupling is given as a value, since the f shell may be partly filled, and this calculation can't be relied on for which of its orbitals are filled.", "No hyperfine field is given, since at Np it usually comes mostly from the 5f electrons' orbital moment, which needs spin–orbit coupling.", "The remaining notes are on the crystal's structure and ground state.", "The magnetic order is undecided, since the lowest states are too close to rank with confidence. The spins lie 7.6 Å or more apart and hardly couple, so they would be paramagnetic at all but the lowest temperatures.", "The gap depends on the order: in r²SCAN+U and on the same k-points, another state, with opposed spins and no net moment, has a gap that is 0.07 eV wider.", "An order of the f orbitals strains the crystal by up to 0.9% and shifts atoms by up to 0.04 Å, which is averaged out in the structure that is given.", "The electrons with a U may settle in several states, and this is the lowest that a search found in this cell."]}, "run_times": {"this_property": ["r²SCAN single point (9 atoms, 3×3×3 k-mesh, spin-polarised): 2.1 min on 4 vCPUs (Intel Xeon).", "r²SCAN single point (9 atoms, 81 k-points, spin-polarised): 79 s on 16 vCPUs (Intel Xeon).", "r²SCAN single point with electric field gradients (9 atoms, 81 k-points, spin-polarised, 800 eV cutoff): 3.1 min on 16 vCPUs (Intel Xeon).", "Together these used 79 vCPU-minutes."]}}